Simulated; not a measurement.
{"formula": "Cu2CoSnS4", "space_group": "I-42m", "property": "the gap in a hybrid made for molecules, with unscreened exchange at long range", "method": {"name": "a long-range corrected hybrid, starting from the crystal as relaxed in r²SCAN", "program": "dft", "settings": {"hybrid": "LC-wPBE"}, "run_in": "LC-ωPBE", "as_run": ["The DFT code calculated the crystal as relaxed in r²SCAN, with no atom moved and in its magnetic order, in LC-ωPBE, which has no exact exchange at short range and 100% at long range, on PBE."], "in_general": "CAM-B3LYP (Yanai et al., 2004) and LC-ωPBE (Vydrov and Scuseria, 2006) lack a crystal's screening. Spin–orbit coupling and zero-point motion are left out. Allowing for those, in our tests CAM-B3LYP's gaps were 1 to 3 eV too wide in semiconductors and main-group oxides, and LC-ωPBE's 4 to 5, reaching 5 and 7 with partly filled d shells. CAM-B3LYP was within about 1 eV in alkali halides and alkaline-earth fluorides. The DFT code gives the levels and the moments. Our own scripts find the band edges, taking levels between the k-mesh's points from a like hybrid of shorter range."}, "notes": ["The DFT code calculated the crystal as relaxed in r²SCAN, with no atom moved and in its magnetic order, in LC-ωPBE, which has no exact exchange at short range and 100% at long range, on PBE."], "values": {"band_gap_by_LC-ωPBE_in_eV": 6.3}, "structure": {"cell": {"a": 5.382, "c": 10.712}, "sites": [["Cu", "4d", 0, 0.5, 0.25], ["Co", "2a", 0, 0, 0], ["Sn", "2b", 0, 0, 0.5], ["S", "8i", 0.2369, 0.2369, 0.1315]], "relaxed_in": "r²SCAN", "starting_structure": "a measured one from the Crystallography Open Database"}, "notes_on_the_results": {"notes": ["Band gap (LC-ωPBE): 6.30 eV, indirect. The least direct gap is 6.33 eV. That is in the zone of the magnetic cell, which is twice as large as the crystal's primitive cell and folds its bands. r²SCAN's own gap is 0.69 eV, and its least direct gap is 0.78 eV.", "Moments in LC-ωPBE: Co 2.46 (2.25 before) μB, with a net moment of 0.00 μB per formula unit."]}, "run_times": {"this_calculation": ["LC-ωPBE single point (16 atoms, 24 k-points, spin-polarised): 3.5 min on 16 vCPUs (AMD EPYC).", "The DFT code, double-range-separated hybrid single point with band energies (16 atoms, 24 k-points, bands at 8 k-points, spin-polarised): 5.4 min on 16 vCPUs (AMD EPYC).", "Together these used 2.4 vCPU-hours."]}}